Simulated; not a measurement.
{"formula": "Ca2Au7Ge2", "space_group": "C2/m", "property": "Mössbauer parameters", "of": {"nucleus": "197Au"}, "method": {"name": "r²SCAN", "program": "dft", "known_error": "Those of linear gold(I) were 11 to 38% too small, and those of square-planar gold(III) up to 1.9 mm/s off, most of all where the measured one is near zero."}, "notes": ["Spin–orbit coupling is left out, which can move the gradients at and beside Au. In our tests it moved some heavy elements' by next to nothing, and Bi's in Bi₂Se₃ by over half.", "The line was fitted to shifts from −1.47 to +2.45 mm/s, so one outside that range may be further off."], "structure": {"cell": {"a": 10.455, "b": 9.16, "c": 5.38, "beta": 117.83}, "sites": [["Ca", "4g", 0, 0.237, 0], ["Au", "2c", 0, 0, 0.5], ["Au", "4i", 0.2992, 0, -0.0101], ["Au", "8j", 0.1581, 0.2659, 0.6453], ["Ge", "4i", 0.2481, 0, 0.4746]], "relaxed_in": "r²SCAN", "starting_structure": "a calculated one from the Alexandria database"}, "values": {"sites": {"Au1": {"isomer_shift_mm_per_s": null, "quadrupole_splitting_mm_per_s": 2.26, "Vzz_1e21_V_per_m2": 21.2, "asymmetry": 0.21, "Vzz_axis": "at 87° to its shortest bond (to Ge)"}, "Au2": {"isomer_shift_mm_per_s": null, "quadrupole_splitting_mm_per_s": 1.94, "Vzz_1e21_V_per_m2": 18.3, "asymmetry": 0.13, "Vzz_axis": "at 90° to its shortest bond (to Ge)"}, "Au3": {"isomer_shift_mm_per_s": null, "quadrupole_splitting_mm_per_s": -1.97, "Vzz_1e21_V_per_m2": -17.6, "asymmetry": 0.6, "Vzz_axis": "towards a neighbouring Au"}}}, "ground_state": {"method": "r²SCAN", "program": "dft", "energy_above_hull_meV_per_atom": 93, "magnetic_order": "none"}, "notes_on_the_results": {"notes": ["The parameters are for atoms at rest. Velocities are for the γ ray of 77.3 keV. The splitting has the sign of eQVzz, for the ground level's tabulated quadrupole moment Q of +547 mb (Stone, IAEA, INDC(NDS)-0833, 2021). A site's number counts its element's sites in the structure's order.", "At Au1 the isomer shift comes out as +2.05 mm/s.", "At Au2 the isomer shift comes out as +2.43 mm/s.", "At Au3 the isomer shift comes out as +2.90 mm/s.", "By Löwdin's projections in the DFT code, Au1's d orbitals hold 9.67 electrons, and dxy + dx²−y² − (dxz + dyz)/2 − dz² is −0.09, with z along the axis of Vzz; Au2's d orbitals hold 9.70 electrons, and dxy + dx²−y² − (dxz + dyz)/2 − dz² is −0.07, with z along the axis of Vzz; Au3's d orbitals hold 9.69 electrons, and dxy + dx²−y² − (dxz + dyz)/2 − dz² is +0.05, with z along the axis of Vzz. These counts move charge from anions to cations, so they compare only between sites with like neighbours, and to about 0.03 electron. A positive imbalance makes Vzz more positive, but uneven p orbitals, which aren't counted, often outweigh it.", "The isomer shift is against a source in Pt, from the density at the nucleus by a straight line that is fitted to the measured shifts of 12 sites. It misses those by nearly a fifth of their range, so the shift isn't given as a value."]}, "run_times": {"this_property": ["r²SCAN single point with electric field gradients (11 atoms, 864 k-points): 76 s on 16 vCPUs (Intel Xeon).", "r²SCAN single point with electric field gradients on a coarser k-mesh as a check (11 atoms, 441 k-points): 85 s on 4 vCPUs (Intel Xeon).", "r²SCAN single point (11 atoms, 441 k-points): 34 s on 16 vCPUs (Intel Xeon).", "Together these used 35 vCPU-minutes."]}}